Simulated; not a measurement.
{"formula": "BaZn(SeO4)2", "space_group": "R-3", "property": "orbital make-up of the electronic states", "method": {"name": "r²SCAN, with Löwdin's projections of the states", "program": "our DFT code", "known_error": "In our tests on 61 crystals, our DFT code and VASP agreed within 0.05 eV on a centre and 1 point on a share nine times in ten, but another choice of orbitals often changes a share by 10 to 60% of itself, and typically moves a centre by 0.1 eV, or by 0.3 for an early metal's d and 0.7 for a metal's p."}, "notes": ["Our DFT code projects the states on free atoms' orbitals, made orthogonal by Löwdin's method, and our own script averages over energy, so counts and shares are approximate.", "A shell's centre is the mean energy of the middle 80% of its filled states, over all its element's atoms, and its marks are the means around their 10% and 90% points. Its count includes its share of the bonds, so a formally empty shell has one too.", "What a shell has below the lowest energy that is counted, as in the 2s bands of N, O and F, is left out, so its count can be short.", "In our tests against measurement (in arXiv:1505.05245 and arXiv:2007.11150), r²SCAN put the d states of Zn and Cd 1.6 to 3.2 eV too high.", "Energies are from the valence-band top, and states are counted down to −12 eV, or −17 for Ba 5p and Zn 3d. A shell may have gaps between its marks, so its centre is a mean and needn't be a level. Weight in a distant band can pull a mark far out, and the centre too.", "The shares of the highest filled and the lowest empty state are means over any states that are degenerate with them. Those within 0.3 eV can differ, since a flatter band nearby can outweigh that state.", "The empty d shell of Ba is projected on for the shares, and not for the counts.", "The d shell of Ba is wide enough to take in part of the neighbours' states, so its weight in the filled states can be too high.", "These states are calculated without spin–orbit coupling, which would split Ba 5p and Se 4p.", "The remaining notes are on the crystal's structure and ground state.", "The gap in r²SCAN is typically 20 to 30% too narrow, by our tests."], "caution": "Some of these results are doubtful; see the notes after them.", "values": {"filled_shells": {"Ba 5p": {"electrons_per_atom": 6.0, "centre_eV": -10.25, "lower_mark_eV": -10.3, "upper_mark_eV": -9.6}, "Zn 3d": {"electrons_per_atom": 9.9, "centre_eV": -3.45, "lower_mark_eV": -4.6, "upper_mark_eV": -1.5}, "Se 4p": {"electrons_per_atom": 1.4, "centre_eV": -5.23, "lower_mark_eV": -6.1, "upper_mark_eV": -2.8}, "O 2p": {"electrons_per_atom": 5.0, "centre_eV": -2.16, "lower_mark_eV": -6.0, "upper_mark_eV": -0.3}}, "shares_within_0.3_eV_of_the_valence_band_top_percent": {"O 2p": 88, "Zn 3d": 10, "Ba 5d": 1, "the rest": 2}, "shares_within_0.3_eV_of_the_conduction_band_bottom_percent": {"O 2p": 31, "Ba 5d": 1, "Se 4p": 1, "the rest": 67}, "shares_of_the_highest_filled_state_percent": {"O 2p": 91, "Zn 3d": 8, "the rest": 2}, "shares_of_the_lowest_empty_state_percent": {"O 2p": 28, "Ba 5d": 1, "Se 4p": 1, "the rest": 70}}, "structure": {"cell": {"a": 5.031, "c": 22.607}, "sites": [["Ba", "3a", 0, 0, 0], ["Zn", "3b", 0, 0, 0.5], ["Se", "6c", 0, 0, 0.2415], ["O", "6c", 0, 0, 0.3146], ["O", "18f", 0.013, 0.3567, 0.8882]], "relaxed_in": "r²SCAN", "starting_structure": "a calculated one from the Alexandria database"}, "ground_state": {"method": "r²SCAN", "program": "our DFT code", "energy_above_hull_meV_per_atom": 23, "magnetic_order": "none"}, "notes_on_the_results": {"notes": ["The highest energy at which Ba 5p holds most of the states is −10.16 eV, and the next band begins 0.25 eV above that.", "The rest of the states lies in shells that aren't named, such as most elements' outer s, or in no orbital, as between the atoms. At the conduction-band bottom it is so large that the named shells are a poor description. Most metals' empty p shells aren't projected on, so their neighbours' counts and shares take in part of that weight."]}, "run_times": {"this_property": ["Our DFT code, r²SCAN single point with density of states, 2 runs (12 atoms, 6×6×6 k-mesh, 13×13×13 k-mesh for the density of states): 18 to 19 s each on 16 vCPUs (AMD EPYC).", "Of these, the runs added for the analysis of the shells (methods run: r²SCAN) used 5.1 vCPU-minutes.", "Of these, the runs added for the analysis of the band edges (methods run: r²SCAN) used 4.8 vCPU-minutes.", "A calculation may also rest on runs that weren't added for it."]}}